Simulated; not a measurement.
{"formula": "Mg(BC4N4)2·2H2O", "space_group": "I-42d", "property": "spin–orbit splittings at the band edges", "method": {"name": "r²SCAN with spin–orbit coupling", "program": "dft", "known_error": "In our tests on 11 semiconductors with no atom heavier than tellurium, r²SCAN's split-off energies were typically 5% under the measured ones (in Carrier and Wei, arXiv:cond-mat/0403409), while its gaps are usually too narrow, and its spin splittings have had only one test against measurement (Sakano et al., arXiv:1205.3005)."}, "notes": ["The bands, and so the gap, were made self-consistent with spin–orbit coupling, with no atom moved.", "The remaining notes are on the crystal's structure and ground state.", "The gap in r²SCAN+rVV10 is typically 20 to 30% too narrow, by our tests."], "values": {"r²SCAN_gap_without_the_coupling_eV": 5.84, "r²SCAN_gap_with_the_coupling_eV": 5.84, "valence_top_at": "Γ", "conduction_bottom_at": "Γ", "valence_spin_splitting_meV": 0, "conduction_spin_splitting_meV": 0, "conduction_spin_splitting_coefficient_α_eV_Å": "under 0.05"}, "structure": {"cell": {"a": 12.265, "c": 9.107}, "sites": [["Mg", "4a", 0, 0, 0], ["B", "8d", 0.2882, 0.25, 0.125], ["C", "16e", 0.1395, 0.1976, 0.5], ["C", "16e", 0.1589, 0.7098, 0.3105], ["O", "8c", 0, 0, 0.2222], ["N", "16e", 0.0898, 0.1567, 0.408], ["N", "16e", 0.0962, 0.6471, 0.27], ["H", "16e", 0.0313, 0.0562, 0.2857]], "relaxed_in": "r²SCAN+rVV10", "starting_structure": "a measured one from the Crystallography Open Database"}, "ground_state": {"method": "r²SCAN+rVV10", "program": "dft", "energy_above_hull_meV_per_atom": 460, "magnetic_order": "none"}, "notes_on_the_results": {"notes": ["Without the coupling, neither edge is a threefold level that lies clear of the other bands, so no split-off energy is given.", "Spins at the valence edge: the band's two branches lie within 1 meV of each other. At Γ the level is fourfold, or nearly, so no one linear coefficient describes it.", "Spins at the conduction edge: the band's two branches lie within 1 meV of each other. Near Γ they have no splitting that is linear in k, or one with a coefficient under 0.05 eV Å."]}, "run_times": {"this_property": ["r²SCAN single point (50 atoms, 3×3×3 k-mesh): 42 s on 4 vCPUs (Intel Xeon).", "r²SCAN single point (50 atoms, 4×4×4 k-mesh): 22 s on 16 vCPUs (Intel Xeon).", "r²SCAN single point with band energies, 2 runs (50 atoms, 3×3×3 k-mesh): 21 s (bands at 7 k-points) and 38 s (bands at 25 k-points) on 16 vCPUs (Intel Xeon).", "r²SCAN+SOC single point with band energies (50 atoms, 3×3×3 k-mesh, with a search for the band edges over many further k-points): 2.1 min on 16 vCPUs (Intel Xeon).", "Together these used 59 vCPU-minutes."]}}